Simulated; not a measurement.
{"material": "A free film of polar orthorhombic (Pca2₁) HfO2 with (001) faces, 6 layers of cations thick, with its lattice free, bare", "series": ["A free film of polar orthorhombic (Pca2₁) HfO2 with (001) faces, 6 layers of cations thick, bare. What changes is the strain.", "A free film of HfO2 with faces that come from the fluorite cube's {100}, 6 layers of cations thick, with its lattice free, bare. What changes is the phase and its face.", "A free film of a compound in the phase polar orthorhombic (Pca2₁) with (001) faces, 6 layers of cations thick, with its lattice free, bare. What changes is the compound.", "A free film of polar orthorhombic (Pca2₁) HfO2 with (001) faces, with its lattice free, bare. What changes is the thickness.", "A free film of polar orthorhombic (Pca2₁) HfO2 with (001) faces, 6 layers of cations thick, with its lattice free. What changes is what cancels the polarisation's bound charge."], "method": "Plane-wave PAW DFT in VASP 6.6.1, with static nuclei and a 600 eV cutoff, on a neutral periodic film of Hf12O24 with 14 Å of vacuum and a dipole correction. It was cut from the crystal's r²SCAN+rVV10 structure (indexed on a cell of 5.225, 5.015 and 5.038 Å at 90.0°, 90.0° and 90.0°), with a face of 5.015 × 5.225 Å at 90.0°. Energies are on a 2×2 k-mesh that is shifted off Γ. Levels are on a 2×2 one with Γ, which can miss a band's edge, and so are HSE06's energies, as differences from r²SCAN+rVV10's. One-shot HSE06 is HSE06's energy and levels on r²SCAN+rVV10's orbitals, without self-consistency. There is no vibrational energy, substrate or electrode. It began as the film that was found at that lattice with the help of the learned potential PET-MAD, whose search is in its own record, and r²SCAN+rVV10 then relaxed its atoms and its face's cell, with steps from PET-MAD. Areas are those before that, and its bonds are compared with the crystal's with that strain undone. Every atom was free, with no symmetry. The other functionals' values are single points on that structure and on its crystal's. By our own marks, a film keeps its phase if at most a twentieth of its middle layers' bonds break, as few are new, and as vectors they lie within 0.35 Å of the crystal's on average. A bond that moves by over 1.2 Å counts as broken.", "known_errors": ["r²SCAN+rVV10's bare surface energies, as means over Wulff shapes, against 17 measured on oxides, nearly all by calorimetry on powders: 28% off on average (our mark is 25%), and 7 are too large in size; the changes between them are 79% off (mark 50%), and 37 of 49 go the right way. This missed our marks. The measurements disagree too: monoclinic ZrO2 has 3.45 J/m² by its heat of solution (Radha et al., 2009), and 1.93 by that of adsorbing water (Drazin and Castro, 2015).", "r²SCAN+rVV10's shifts of the outer atoms, against 18 from diffraction on TiO2, Al2O3, MgO and ZnO: 64% off on average (our mark is 40%), and 12 are too large in size; 16 of 18 have the right sign. This missed our marks.", "The crystals' ionisation energies in HSE06, one-shot or self-consistent, against 9 from photoemission on oxides and GaN: 7% off on average (our mark is 10%), and 3 are too large in size; the changes between them are 71% off (mark 50%), and 24 of 27 go the right way. This missed our marks.", "A search with twice the effort, from another seed, found a lower form, by over 0.02 J/m², in 0 of 40 bare films that keep their phase. The largest gain was 0.00 J/m², or 0% of their mean surface energy.", "The records give the forms so found, but a film with no such start may have missed as much.", "In PBEsol, Quantum ESPRESSO's energies for each area differ from VASP's by 1.1% on average, in 82 of our bare films.", "On average over the 348 of our bare HfO2 films that had both, one-shot HSE06 differs from self-consistent HSE06 by 0.3% in the energy for each area, +0.05 eV (+0.6%) in the ionisation energy and +0.13 eV (+2.5%) in the gap.", "Another code, our DFT code, with its own PAW files, puts the polar, antipolar and tetragonal crystals' r²SCAN+rVV10 energies over the monoclinic's within 2.1 meV per cation of VASP's, and within 3.5%."], "doubts": ["Some of these results are doubtful; see the notes after them."], "thickness_at_the_crystal's_density_nm": 1.51, "r²SCAN+rVV10_phase": "Of the 42 bonds that its middle has as cut, it has broken 13, and it has made 6 new. As vectors they lie 0.96 Å from the crystal's. The coordination there is 6.4. So it has left its phase, as it was cut. Of the compound's crystals that we calculated, each turned and strained to fit, the nearest to its middle is monoclinic (P2₁/c), with the atoms a root-mean-square 0.23 Å off, and the next is non-polar orthorhombic (Pbcn), at 0.32 Å. That is no close fit.", "energies": {"about": "The film's energy over that of its crystal, for the area of its two faces, so it's their mean.", "excess_energy_J_per_m2": {"r²SCAN+rVV10": 1.666, "r²SCAN": 1.354, "PBEsol": 1.298, "LDA": 1.59, "one-shot HSE06": 1.147, "HSE06": 1.141, "spread_as_percent_of_the_main_value": 32}, "the_compound's_usual_phase": "monoclinic (P2₁/c)", "the_film's_energy_over_that_phase's_crystal_meV_per_cation": {"r²SCAN+rVV10": 498.9, "r²SCAN": 430.8, "PBEsol": 413.8, "LDA": 482.0, "one-shot HSE06": 384.6, "HSE06": 383.4}, "its_own_crystal's_part_of_that_meV_per_cation": {"r²SCAN+rVV10": 44.8, "r²SCAN": 61.7, "PBEsol": 60.0, "LDA": 48.6, "one-shot HSE06": 71.9, "HSE06": 72.4}}, "r²SCAN+rVV10_stress": {"principal_strains_percent": [2.8, -4.52], "energy_gained_by_freeing_the_lattice_meV_per_cation": 61.1}, "r²SCAN+rVV10_polarisation": {"the_crystal's_bound_charge_by_formal_charges": "0.91 e on each face of the cell (56 μC/cm²), positive on the bottom"}, "levels_eV": {"the_top's_vacuum_over_the_bottom's": {"r²SCAN+rVV10": 0.0, "r²SCAN": 0.0, "PBEsol": 0.0, "LDA": 0.0, "HSE06": 0.0}, "about_the_edges": "Against the vacuum beside each face. The film's own edges are its last filled and first empty levels, wherever in the film they lie.", "the_film's_own_edges": {"r²SCAN+rVV10": {"top": {"ionisation_energy": 7.91, "electron_affinity": 3.3}, "bottom": {"ionisation_energy": 7.91, "electron_affinity": 3.3}, "gap": 4.6}, "one-shot HSE06": {"top": {"ionisation_energy": 8.68, "electron_affinity": 2.84}, "bottom": {"ionisation_energy": 8.68, "electron_affinity": 2.84}, "gap": 5.85}, "HSE06": {"top": {"ionisation_energy": 8.65, "electron_affinity": 2.92}, "bottom": {"ionisation_energy": 8.65, "electron_affinity": 2.92}, "gap": 5.73}}}, "r²SCAN+rVV10_structure": {"about": "Coordinations are Hoppe's effective ones, with their weighted bond lengths. An anion's charge is Bader's, with its hydrogens'. A face's anions are those down to 1.2 Å under its outer layer of cations.", "space_group_within_0.05_A": "P-1", "its_cut_leaves_two_like_faces": false, "the_crystal": {"coordination": 6.8, "bond_A": 2.131, "bader_charge_e": 2.66, "anions": ["4 O on 3 cations at 2.10 Å, -1.32 e", "4 O on 4 cations at 2.17 Å, -1.34 e"]}, "layers_of_cations_from_the_top": {"coordination": [4.9, 6.2, 6.4, 6.4, 6.2, 4.9], "bond_A": [2.045, 2.103, 2.107, 2.107, 2.103, 2.045], "bader_charge_e": [2.59, 2.65, 2.65, 2.65, 2.65, 2.59]}, "spacings_between_them_A": [2.597, 2.704, 2.616, 2.704, 2.597], "their_changes_from_the_crystal's_percent": [3.1, 7.3, 3.9, 7.3, 3.1], "each_face's_anions_and_any_foreign_ones_inside": {"top": ["2 O on 2 cations at 1.99 Å, -1.25 e", "1 O on 3 cations at 2.06 Å, -1.30 e", "1 O on 4 cations at 2.21 Å, -1.37 e"], "bottom": ["2 O on 2 cations at 1.99 Å, -1.25 e", "1 O on 3 cations at 2.06 Å, -1.30 e", "1 O on 4 cations at 2.21 Å, -1.37 e"]}, "cell_A": [[5.074, -0.152, 0.0], [-0.158, 5.072, 0.0], [0.0, 0.0, 29.3]], "fractional_positions": {"O": "0.1888 0.2716 0.7615; 0.6568 0.7815 0.7549; 0.6982 0.2788 0.7025; 0.1232 0.7409 0.6922; 0.1736 0.2370 0.6719; 0.5917 0.7085 0.6608; 0.6464 0.2094 0.6113; 0.0324 0.7516 0.5977; 0.1216 0.2561 0.5841; 0.5080 0.7932 0.5702; 0.5669 0.2957 0.5225; 0.9640 0.7532 0.5069; 0.0342 0.2472 0.4931; 0.4312 0.7047 0.4774; 0.4902 0.2072 0.4298; 0.8766 0.7443 0.4159; 0.9658 0.2488 0.4023; 0.3518 0.7910 0.3887; 0.4066 0.2919 0.3392; 0.8247 0.7634 0.3281; 0.8750 0.2596 0.3078; 0.3001 0.7216 0.2975; 0.3415 0.2190 0.2450; 0.8096 0.7289 0.2385", "Hf": "0.9414 0.0289 0.7285; 0.4196 0.5204 0.7226; 0.8920 0.4652 0.6430; 0.3442 0.9589 0.6309; 0.8177 0.0418 0.5514; 0.2624 0.5382 0.5379; 0.7358 0.4622 0.4621; 0.1806 0.9586 0.4486; 0.6541 0.0415 0.3691; 0.1062 0.5352 0.3570; 0.5787 0.4800 0.2774; 0.0569 0.9715 0.2715"}}, "notes_on_the_results": {"doubts": ["This film has left the phase that it was cut from, so its values are those of what it became, and its energy for each area isn't that phase's surface energy. ", "It had left that phase before its lattice was freed."]}, "run_times": ["a crystal's r²SCAN+rVV10 relaxation in VASP, with steps from PET-MAD, 6 runs (12 atoms): 264 to 519 s each on 8 vCPUs (AMD EPYC).", "a search of the faces with the learned potential PET-MAD, 2 runs (36 atoms): 380 to 597 s each on 16 vCPUs (AMD EPYC, Intel Xeon).", "a film's r²SCAN+rVV10 relaxation in VASP, with steps from PET-MAD, 11 runs (36 atoms): 500 to 2,202 s each on 16 vCPUs (AMD EPYC, Intel Xeon).", "relaxations with the learned potential PET-MAD (36 atoms): 85 s on 8 vCPUs (Intel Xeon).", "a film's relaxation in VASP, with steps from PET-MAD, with no result: 3,354 s on 16 vCPUs (Intel Xeon).", "a film's single points in VASP, in r²SCAN+rVV10, r²SCAN, PBEsol and the LDA, with Bader's charges by critic2 (36 atoms): 740 s on 16 vCPUs (AMD EPYC).", "a film's one-shot HSE06 single point in VASP, after one in r²SCAN+rVV10 (36 atoms): 336 s on 16 vCPUs (AMD EPYC).", "a film's HSE06 single point in VASP, after one in r²SCAN+rVV10 (36 atoms): 2,296 s on 32 vCPUs (AMD EPYC).", "a crystal's single points in VASP, in r²SCAN+rVV10, r²SCAN, PBEsol and the LDA, with Bader's charges by critic2, 2 runs (12 atoms): 144 to 257 s each on 8 vCPUs (AMD EPYC).", "a crystal's one-shot HSE06 single point in VASP, after one in r²SCAN+rVV10, 3 runs (12 atoms): 109 to 135 s each on 8 vCPUs (AMD EPYC).", "a crystal's HSE06 single point in VASP, after one in r²SCAN+rVV10 (12 atoms): 427 s on 16 vCPUs (AMD EPYC).", "a crystal's HSE06 single point in VASP, after one in r²SCAN+rVV10, 2 runs (12 atoms): 583 to 599 s each on 32 vCPUs (AMD EPYC).", "a crystal's r²SCAN+rVV10 relaxation in VASP, with steps from PET-MAD, 3 runs (12 to 24 atoms): 415 to 482 s each on 16 vCPUs (AMD EPYC).", "a crystal's single points in VASP, in r²SCAN+rVV10, r²SCAN, PBEsol and the LDA, with Bader's charges by critic2 (12 atoms): 176 s on 16 vCPUs (AMD EPYC)."]}